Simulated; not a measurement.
{"formula": "DyCoSi", "space_group": "Pnma", "property": "magnetic ordering temperature, exchange couplings and magnons", "method": {"name": "r²SCAN linear response, with a classical Monte Carlo", "program": "Our DFT code and UppASD 6.0.2"}, "notes": ["The spins are turned slightly, with all the electrons free to relax, and the energy is mapped on E = −Σ J e·e over pairs of unit vectors, so a positive J favours parallel spins.", "The Curie–Weiss temperature is much rougher than an ordering temperature, and can have the wrong sign where couplings compete.", "A coupling's neighbours are the number of such pairs that an atom of its first site has, on average.", "The remaining notes are on the crystal's structure and ground state.", "A real form can lie above another if it is made at high pressure or temperature. DFT can also misrank two forms, as r²SCAN puts rutile above anatase, and hcp Co above bcc.", "Dy is calculated as trivalent, with its 4f electrons held in the core, so their moment and levels are left out. Its PAW file is pslibrary's, regenerated with an added f projector that was set by agreement with VASP.", "r²SCAN puts the magnetic metals Cr, Fe and Co too low in energy beside many of their compounds, so one that has been made can seem unstable, most of all where that element is among its competing phases.", "r²SCAN can give a metal moments that are too large, or that the real one lacks, and can choose the wrong order."], "caution": "Some of these results are doubtful; see the notes after them.", "structure": {"cell": {"a": 6.932, "b": 4.217, "c": 6.779}, "sites": [["Dy", "4c", 0.0233, 0.25, 0.1888], ["Co", "4c", 0.3516, 0.25, 0.9313], ["Si", "4c", 0.1927, 0.25, 0.6073]], "relaxed_in": "r²SCAN", "starting_structure": "a measured one from the Crystallography Open Database"}, "values": {"neel_temperature_without_4f_moments_K": 227, "mean_field_temperature_without_4f_moments_K": 314, "curie_weiss_temperature_without_4f_moments_K": -258, "model_keeps_the_order": true, "magnon_bandwidth_meV": 355, "fastest_magnon_speed_km_per_s": 94, "slowest_magnon_speed_km_per_s": 23, "mean_spins_with_what_they_induce_μB": {"Co": 0.78}, "chief_couplings": [{"pair": "Co–Co", "distance_Å": 3.09, "neighbours": 2, "spins": "parallel", "J_meV": 15.4}, {"pair": "Co–Co", "distance_Å": 4.22, "neighbours": 2, "spins": "parallel", "J_meV": -11.3}, {"pair": "Co–Co", "distance_Å": 4.23, "neighbours": 4, "spins": "opposed", "J_meV": -11.6}, {"pair": "Co–Co", "distance_Å": 4.25, "neighbours": 2, "spins": "opposed", "J_meV": -4.4}, {"pair": "Co–Co", "distance_Å": 5.99, "neighbours": 4, "spins": "opposed", "J_meV": -2.1}, {"pair": "Co–Co", "distance_Å": 6.81, "neighbours": 4, "spins": "opposed", "J_meV": -1.7}]}, "ground_state": {"method": "r²SCAN", "program": "our DFT code", "energy_above_hull_meV_per_atom": 42, "magnetic_order_without_4f_moments": "antiferromagnetic"}, "notes_on_the_results": {"notes": ["The state that began with all its spins parallel has moments of quite other sizes, and lies 31 meV per spin above this order in r²SCAN, which is far less than in the model. So its spins don't follow the model, and none of these values can be relied on.", "In this calculation it is a metal. The 4f spins of Dy are left out, since those electrons are held in the core. So these results are for the other spins alone. In the real crystal the 4f spins couple to those, which can change the order, its temperature and its magnons, most where the other spins' own couplings are weak.", "All of one atom's couplings add up to: Co +81.2 meV. In such a sum each counts as positive where it favours this order. The model fades them out between 12 and 24 Å, and each sum is of the faded ones, though the chief couplings are given whole. In the model, parallel spins lie 74 meV per spin above this order, with the structure held.", "In the model this order is stable against every small turn, so no spiral, canting or other order lies lower.", "Moments this small change their size as they turn, which the model leaves out, so the temperatures may be wrong by a factor of two or more. Couplings that oppose this order cancel 34% of those that favour it. The Monte Carlo's figure is sensitive to errors in that share.", "The magnons are from linear spin-wave theory without anisotropy. The higher magnons would be broadened by the electrons' spin flips. The model holds these small moments at a fixed size, so its magnons may be far off.", "The response is on a k-mesh of 500 points, with a smearing of 0.1 eV.", "A metal's distant couplings converge slowly. In our test on 142 metals of up to 16 atoms, by the force theorem, a k-mesh 1.5 times as fine, with the couplings faded out by 36 Å, changed the mean-field temperature by a median 1%. It changed those stiffnesses and magnon speeds that we would give as values by a median 3%, and one in ten by over 14%, and it reversed the order's stability against small turns in 9 of the metals.", "The remaining notes are on the crystal's structure and ground state.", "The crystal lies 42 meV per atom above another structure of this formula, one built by analogy with a form of TbCoSi, in space group P4/nmm."]}, "run_times": {"this_property": ["Our DFT code, r²SCAN single point (12 atoms, 72 k-points, spin-polarised, light settings): 13 s on 4 vCPUs (AMD EPYC).", "Our DFT code, r²SCAN single point with exchange couplings (12 atoms, 500 k-points, spin-polarised): 9.7 min on 16 vCPUs (Intel Xeon).", "UppASD, classical Heisenberg Monte Carlo temperature scan with the model's ground state and spin waves (4 spins and 2,344 couplings per cell, supercells of some thousands of spins): 4.2 min on 4 vCPUs (Intel Xeon).", "Together these used 2.9 vCPU-hours."]}}